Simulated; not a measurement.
{"material": "I4/mcm Fe₂B(101) on P6/mmm FeSn(20-21)", "family": "joints between two conductors", "design": {"substrate": "FeSn", "film": "Fe2B", "fit": 1}, "method": "One abrupt interface between two stoichiometric slabs in vacuum, at 0 K, with the film strained to the substrate. Indices are on the axes of each space group's standard setting. Each crystal was relaxed beforehand in r²SCAN+rVV10 in VASP. The learned potential PET-MAD ranked its faces and endings, and with D3 chose the arrangement, and but for magnetic metals and some other magnets set the film's thinning and inner displacements and each slab's far face, which DFT holds as they are. r²SCAN+rVV10 in our DFT code (PAW, 480 eV, dipole correction) relaxed up to 6 Å on each side of the interface, and the same atoms of each slab alone, for up to three pairs of endings. The values are those of the pair with the highest work of separation less the cost of its two cuts, which is the potential's less what the bare slabs gain in DFT.", "check_against_measurements": {"summary": "The works were compared with published values for 30 pairs. The 6 pairs of solid elements, whose values rest on estimated surface energies, were 0.27 J/m² off (root mean square), but the 24 of a metal on a carbide, nitride or boride, mostly measured as liquid drops and then raised by 28% (the median by which the solid metals' calculated surface energies exceed their liquids' measured surface tensions), were 1.3 J/m² too high on average, and their differences hardly beat predicting none (1.15 against 1.26 J/m²). The work functions of 41 faces, nearly all of elements, were 0.31 eV off, and 0.11 eV too low on average. Works between other compounds, and the distance, are unchecked. About a fifth of the library was added after this comparison: most of its magnets, ordered alloys and semimetals, every crystal of over 24 atoms, and those with Pr, Nd or a noble gas.", "properties": {"work of separation": {"bar": "missed, with an error in a change of 1.18 J/m², against a bar of 0.45 and 1.44 for predicting no change", "least_change_taken_as_resolved": "1.45 J/m²"}, "contact potential": {"bar": "missed, with an error in a change of 0.41 eV, against a bar of 0.30 and 0.82 for predicting no change", "least_change_taken_as_resolved": "0.45 eV"}}}, "warnings": ["r²SCAN often makes a magnetic metal's moments too large, as it may FeSn's.", "Only one relative direction of the two magnets' spins was tried, with their net moments parallel.", "Nothing tests how far the two crystals would react in time, or whether this interface could be grown. Other faces, endings or oxygen contents can give very different values."], "substrate": {"formula": "FeSn", "space_group": "P6/mmm", "lattice_lengths_A": [5.29, 5.29, 4.48], "face": "(20-21)", "cells_in_the_ending": 1, "outer_planes_before_relaxing": "Sn, Fe₃Sn at 0.3 Å, Sn at 0.7 Å, Sn at 2.0 Å", "on_the_relaxed_bare_face": "each element's outermost atom lies at a depth of 0.0 Å for Sn and 0.5 Å for Fe", "bare_work_function_eV": 4.3}, "film": {"formula": "Fe2B", "space_group": "I4/mcm", "lattice_lengths_A": [5.081, 5.081, 4.226], "face": "(101)", "cells_in_the_ending": 1, "outer_planes_before_relaxing": "FeB, Fe at 0.5 Å, FeB at 1.8 Å, Fe at 2.2 Å", "on_the_relaxed_bare_face": "each element's outermost atom lies at a depth of 0.0 Å for Fe and 0.4 Å for B", "note": "The lattice lengths are the unstrained crystal's, and the bare levels the strained film's.", "bare_work_function_eV": 4.24}, "fit": "3 cells of Fe₂B(101) on 1 of FeSn(20-21), with [010] along [1-210], in 53.2 Å² and 99 atoms; the film is strained by +4.1% and +1.5% in the plane and −3.1% along its normal", "values": {"work_of_separation_J_per_m2": 3.04, "shortest_distance_across_A": 2.15, "contact_potential_eV": -0.06}, "standard_errors": {}, "definitions": {"work_of_separation_J_per_m2": "The energy to part the interface into two relaxed slabs, with the film still strained.", "shortest_distance_across_A": "The shortest distance between an atom of the substrate and one of the film.", "contact_potential_eV": "The film's work function less the substrate's, on the bare faces that join."}, "search": ["the learned potential PET-MAD, with D3's dispersion, relaxed 32 placings, and has a work of separation of 4.41 J/m² for this one", "FeSn ends, before relaxing and in one cell of its face, in Sn, Fe₃Sn at 0.3 Å, Sn at 0.7 Å, Sn at 2.0 Å", "Fe₂B ends, before relaxing and in one cell of its face, in FeB, Fe at 0.5 Å, FeB at 1.8 Å, Fe at 2.2 Å", "the potential has no spin, and was given Cr in place of Fe", "in the search, magnetic FeSn kept its bulk's structure throughout", "in the search, ferromagnetic Fe₂B kept its bulk's structure throughout"], "other_endings": [], "bonding": "shortest distance across 2.15 Å (B–Fe, the film's atom first); contacts within 1.17 times their covalent radii and 0.7 Å of both atoms' shortest: B–Fe 3.8 per nm² at 2.15–2.21 Å, Fe–Fe 11.3 per nm² at 2.33–2.82 Å, B–Sn 1.9 per nm² at 2.53 Å, Fe–Sn 22.5 per nm² at 2.58–2.98 Å", "magnetism": ["bulk FeSn is ferromagnetic, with 2.5 µB on Fe and 2.4 µB for each formula unit, which came lowest from 10 collinear starts in VASP's r²SCAN before it was relaxed, by 7 meV for each magnetic atom; longer and non-collinear orders weren't tried, and the real crystal's may differ", "in our DFT code's spheres, which differ from VASP's, its magnetic atoms nearest the interface have 2.4 to 2.8 µB on Fe, against 2.6 to 2.9 µB on Fe at the bare face; inside the slab they have 2.5 µB on Fe", "with spins started as in the bulk, the joined cell has 145.2 µB, and its parts 148.7"], "moments_of_the_structures_atoms_bohr_magnetons": [-0.08, 2.92, 2.92, 2.71, -0.13, -0.06, -0.05, 2.56, 2.56, 2.62, -0.09, -0.05, -0.06, 2.53, 2.54, 2.54, -0.09, -0.06, -0.05, 2.59, 2.54, 2.52, -0.1, -0.06, -0.05, 2.52, 2.56, 2.57, -0.09, -0.05, -0.08, 2.45, 2.77, 2.52, -0.08, -0.04, 2.8, -0.19, 2.78, 2.41, -0.16, 2.49, 2.47, -0.17, 2.47, 2.51, -0.17, 2.49, 2.49, -0.17, 2.56, 2.41, -0.14, 2.55, 2.53, -0.15, 2.07, 2.8, -0.18, 2.78, 2.41, -0.17, 2.49, 2.47, -0.17, 2.47, 2.53, -0.17, 2.47, 2.56, -0.18, 2.49, 2.48, -0.14, 2.51, 2.48, -0.13, 2.7, 2.8, -0.19, 2.78, 2.41, -0.16, 2.49, 2.47, -0.17, 2.47, 2.49, -0.17, 2.45, 2.49, -0.17, 2.48, 2.34, -0.15, 2.48, 2.6, -0.15, 2.42], "structure": {"cell_A": [[5.29, 0.0, 0.0], [2.645, 10.063, 0.0], [0.0, 0.0, 35.84]], "symbols": "Sn Fe Fe Fe Sn Sn Sn Fe Fe Fe Sn Sn Sn Fe Fe Fe Sn Sn Sn Fe Fe Fe Sn Sn Sn Fe Fe Fe Sn Sn Sn Fe Fe Fe Sn Sn Fe B Fe Fe B Fe Fe B Fe Fe B Fe Fe B Fe Fe B Fe Fe B Fe Fe B Fe Fe B Fe Fe B Fe Fe B Fe Fe B Fe Fe B Fe Fe B Fe Fe B Fe Fe B Fe Fe B Fe Fe B Fe Fe B Fe Fe B Fe Fe B Fe", "substrate_atoms": 36, "positions_from_the_learned_potential_A": [[5.29, 7.19, 6.81], [1.32, 4.85, 7.15], [3.97, 4.85, 7.15], [5.29, 9.88, 7.15], [2.64, 9.88, 7.15], [2.64, 2.51, 7.49], [5.29, 3.2, 8.85], [1.32, 0.86, 9.19], [3.97, 0.86, 9.19], [5.29, 5.89, 9.19], [2.64, 5.89, 9.19], [5.29, 8.58, 9.53], [2.64, 9.28, 10.89], [3.97, 6.94, 11.23], [6.61, 6.94, 11.23], [5.29, 1.9, 11.23], [2.64, 1.9, 11.23], [5.29, 4.59, 11.57], [2.64, 5.29, 12.93], [3.97, 2.95, 13.27], [1.32, 2.95, 13.27], [2.64, 7.98, 13.27], [5.29, 7.98, 13.27], [5.29, 0.6, 13.61], [2.64, 1.3, 14.97], [6.61, 9.02, 15.31], [3.97, 9.02, 15.31], [2.64, 3.99, 15.31], [5.29, 3.99, 15.31], [2.64, 6.68, 15.65], [5.29, 7.37, 17.01], [1.32, 5.03, 17.35], [3.97, 5.03, 17.35], [2.64, 0.0, 17.35], [0.0, 0.0, 17.35], [2.64, 2.69, 17.69], [3.48, 9.94, 29.03], [4.36, 1.22, 28.77], [6.13, 9.28, 28.51], [2.6, 7.95, 27.46], [4.36, 2.59, 27.2], [5.25, 0.59, 26.94], [6.13, 9.32, 25.88], [7.01, 7.32, 25.62], [3.48, 1.96, 25.36], [5.25, 0.63, 24.31], [7.01, 8.69, 24.05], [5.25, 10.04, 23.79], [3.48, 2.0, 22.74], [7.01, 10.06, 22.47], [6.13, 8.05, 22.21], [2.6, 0.02, 21.16], [4.36, 1.37, 20.9], [2.6, 9.43, 20.64], [6.13, 8.1, 19.59], [4.36, 2.74, 19.33], [3.48, 0.73, 19.06], [6.13, 6.58, 29.03], [4.36, 7.93, 28.77], [3.48, 5.92, 28.51], [5.25, 4.6, 27.46], [4.36, 9.3, 27.2], [5.25, 7.29, 26.94], [3.48, 5.97, 25.88], [4.36, 3.96, 25.62], [3.48, 8.67, 25.36], [5.25, 7.34, 24.31], [4.36, 5.34, 24.05], [2.6, 6.68, 23.79], [3.48, 8.71, 22.74], [4.36, 6.71, 22.47], [3.48, 4.7, 22.21], [2.6, 6.73, 21.16], [4.36, 8.08, 20.9], [5.25, 6.07, 20.64], [3.48, 4.75, 19.59], [4.36, 9.45, 19.33], [3.48, 7.44, 19.06], [3.48, 3.23, 29.03], [1.72, 4.57, 28.77], [0.84, 2.57, 28.51], [2.6, 1.24, 27.46], [1.72, 5.95, 27.2], [2.6, 3.94, 26.94], [0.84, 2.62, 25.88], [1.72, 0.61, 25.62], [6.13, 5.31, 25.36], [2.6, 3.99, 24.31], [1.72, 1.98, 24.05], [5.25, 3.33, 23.79], [6.13, 5.36, 22.74], [1.72, 3.35, 22.47], [0.84, 1.35, 22.21], [5.25, 3.38, 21.16], [1.72, 4.72, 20.9], [2.6, 2.72, 20.64], [0.84, 1.39, 19.59], [1.72, 6.1, 19.33], [6.13, 4.09, 19.06]], "relaxed_positions_A": [[5.29, 7.19, 6.81], [1.32, 4.85, 7.15], [3.97, 4.85, 7.15], [5.29, 9.88, 7.15], [2.64, 9.88, 7.15], [2.64, 2.51, 7.49], [5.29, 3.2, 8.85], [1.32, 0.86, 9.19], [3.97, 0.86, 9.19], [5.29, 5.89, 9.19], [2.64, 5.89, 9.19], [5.29, 8.58, 9.53], [2.64, 9.28, 10.89], [3.97, 6.94, 11.23], [6.61, 6.94, 11.23], [5.29, 1.9, 11.23], [2.64, 1.9, 11.23], [5.29, 4.59, 11.57], [2.64, 5.26, 12.88], [3.98, 2.95, 13.29], [1.34, 2.94, 13.28], [2.62, 7.97, 13.24], [5.27, 8.01, 13.23], [5.27, 0.61, 13.6], [2.62, 1.26, 14.99], [6.59, 9.0, 15.22], [3.88, 9.0, 15.28], [2.75, 3.94, 15.28], [5.39, 3.96, 15.38], [2.75, 6.64, 15.55], [5.38, 7.29, 16.9], [1.66, 5.17, 17.36], [4.18, 5.04, 17.42], [2.42, -0.23, 17.32], [-0.19, -0.41, 17.58], [2.49, 2.66, 17.72], [3.41, 9.94, 29.06], [4.29, 1.22, 28.8], [6.05, 9.28, 28.54], [2.53, 7.96, 27.48], [4.29, 2.6, 27.22], [5.17, 0.59, 26.96], [6.05, 9.33, 25.91], [6.94, 7.32, 25.65], [3.41, 1.96, 25.39], [5.17, 0.64, 24.34], [6.94, 8.69, 24.07], [5.18, 10.02, 23.8], [3.4, 1.98, 22.78], [6.95, 10.02, 22.47], [6.04, 8.01, 22.16], [2.54, -0.01, 21.21], [4.32, 1.35, 20.94], [2.54, 9.38, 20.55], [6.09, 8.05, 19.41], [4.32, 2.62, 19.47], [3.44, 0.72, 19.19], [6.05, 6.59, 29.06], [4.29, 7.93, 28.8], [3.41, 5.93, 28.54], [5.17, 4.6, 27.48], [4.29, 9.31, 27.22], [5.17, 7.3, 26.96], [3.41, 5.97, 25.91], [4.29, 3.97, 25.65], [3.41, 8.67, 25.39], [5.17, 7.35, 24.34], [4.29, 5.34, 24.07], [2.53, 6.68, 23.78], [3.41, 8.67, 22.7], [4.29, 6.66, 22.47], [3.38, 4.68, 22.19], [2.56, 6.73, 21.11], [4.32, 8.08, 20.75], [5.13, 6.04, 20.54], [3.35, 4.64, 19.56], [4.4, 9.36, 19.38], [3.39, 7.25, 18.92], [3.41, 3.23, 29.06], [1.65, 4.58, 28.8], [0.76, 2.57, 28.54], [2.53, 1.25, 27.48], [1.65, 5.95, 27.22], [2.53, 3.94, 26.96], [0.76, 2.62, 25.91], [1.65, 0.61, 25.65], [6.05, 5.32, 25.39], [2.53, 3.99, 24.34], [1.65, 1.98, 24.07], [5.18, 3.33, 23.8], [6.04, 5.36, 22.73], [1.65, 3.32, 22.5], [0.76, 1.31, 22.2], [5.16, 3.36, 21.24], [1.62, 4.71, 20.89], [2.48, 2.64, 20.65], [0.75, 1.35, 19.46], [1.64, 5.92, 19.38], [5.92, 3.99, 19.13]], "largest_force_eV_per_A": 0.076}, "notes_on_the_results": {"warnings": ["Real FeSn is an antiferromagnet, whose ferromagnetic layers alternate in direction."]}, "run_times": ["structure search with the learned potential PET-MAD and D3 (99 atoms): 117 s on 16 vCPUs (Intel Xeon).", "r²SCAN+rVV10 relaxation of a slab in our DFT code, 3 runs (36 to 99 atoms): 145 to 1,399 s each on 16 vCPUs (AMD EPYC, Intel Xeon).", "r²SCAN+rVV10 single point of a slab in our DFT code (99 atoms): 6,605 s on 16 vCPUs (Intel Xeon).", "r²SCAN+rVV10 single point of a slab in our DFT code, 2 runs (36 to 63 atoms): 85 to 135 s each on 16 vCPUs (AMD EPYC)."]}